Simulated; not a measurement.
{"formula": "SrFeF6", "space_group": "R-3m", "property": "lattice thermal conductivity", "of": {"temperature_K": 300}, "method": {"name": "harmonic phonons by finite displacements in r²SCAN+U", "program": "Our DFT code for the forces and phonopy 4.13 for the interpolation, with our own scripts for the force constants and sums", "known_error": "In our tests of r²SCAN, 11 of 136 crystals with a measured structure had an imaginary mode, and in 7 crystals whose lowest mode was at 20i to 73i cm⁻¹, VASP's lay within 9 cm⁻¹ of it."}, "notes": ["The electrons are smeared by 0.15 eV, which weakens any anomaly that comes from the Fermi surface.", "r²SCAN can invent an imaginary mode in a magnetic metal: in our test it gave a stable ferromagnet (hcp Co) a large one, in two programs.", "The k-points can move a metal's low modes far: in our tests a denser mesh raised one by half in one metal, and made a large imaginary one real in another.", "Wavevectors q are in the reciprocal axes of the conventional cell. After ≡ comes the shortest equivalent one.", "The remaining notes are on the crystal's structure and ground state.", "r²SCAN+U can choose the wrong magnetic order, or give one to a crystal that really has none."], "caution": "Some of these results are doubtful; see the notes after them.", "values": {"conductivity_W_per_m_K": null}, "structure": {"cell": {"a": 7.169, "c": 6.764}, "sites": [["Sr", "3a", 0, 0, 0], ["Fe", "3b", 0, 0, 0.5], ["F", "18h", 0.1176, 0.8824, 0.6674]], "relaxed_in": "r²SCAN+U (U = 2.5 eV on Fe)", "starting_structure": "a calculated one, made by putting other elements into a structure from the Materials Project or the Crystallography Open Database and relaxing it with the learned potential PET-OMat"}, "ground_state": {"method": "r²SCAN+U", "program": "our DFT code", "energy_above_hull_meV_per_atom": 11, "magnetic_order": "ferromagnetic", "kind_of_order_is_decided_in_this_method": false}, "notes_on_the_results": {"notes": ["No conductivity was calculated, since the Boltzmann equation needs every phonon to be real.", "The imaginary modes weren't calculated again with more k-points, although too few can make one where the bands are steep.", "There are imaginary modes at 3 of the 4 wavevectors that were calculated. The lowest calculated mode is 419i cm⁻¹ at q = (0, 1/2, 1) ≡ (1/2, 1/2, 0). It has 100% of its kinetic energy on F. F moves furthest. So the crystal, as calculated, would distort at 0 K.", "The remaining notes are on the crystal's structure and ground state.", "The crystal lies 11 meV per atom above another structure of this formula, one built by analogy in space group P-1.", "The magnetic order is undecided, since the lowest states are too close to rank with confidence.", "The Fe ions lie on a symmetry axis and, by a rough count from the net moment, may have their d level partly filled. Uniform strains that split it led to no clearly lower state, but no run started from a Jahn–Teller distortion that alternates from ion to ion. So r²SCAN+U could have missed a gap that needs such a distortion, or an order of the orbitals or charges.", "The crystal comes out as a metal with its U, which suits insulators: a U favours moments, and an order of charges or orbitals that would open a gap can be missed."]}, "run_times": {"this_property": ["Our DFT code, r²SCAN+U single point, 28 runs (spin-polarised): from 15 s (8 atoms, 1,024 k-points) to 1.8 min (16 atoms, 512 k-points) on 16 vCPUs, summing to 34 min.", "phonopy, phonon spectrum and thermal properties from given force constants (8 atoms): 2 s on 4 vCPUs (AMD EPYC).", "phonopy, phonon density of states from given force constants (8 atoms): 2 s on 4 vCPUs (AMD EPYC).", "Together these used 9.1 vCPU-hours."]}}